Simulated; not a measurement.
{"film": "Al3Ti", "face": "Al₃Ti(110)", "precursor": "Ti(N(CH3)2)3Cp", "co_reactants": ["Al(C2H5)3"], "abbreviations": {"CpH": "cyclopentadiene, C5H6", "Cp": "cyclopentadienyl, C5H5"}, "about": "A calculated cycle of thermal atomic layer deposition (ALD), in growth on one face of the film itself, so it says nothing of nucleation on another material. Its values are calculated, and use a measurement only where they say so. The precursor and the process may never have been tried, and volatility wasn't calculated. * marks an adsorbed species, (g) a gas and (s) a solid. Formulas show which atoms are joined, and no multiple bonds.", "caveat": "In rev-vdW-DF2's tests of this slab with Cl, CO and an adatom, a finer k-mesh than the energies' moved an energy of adsorption by up to 0.03 eV (1.9%), a wider cell (where the site was the same) by 0.007 eV (0.5%), and more held layers by 0.07 eV (4.5%), where the percentages are of those energies' mean size.", "series": ["Thermal ALD on Al₃Ti(110) with Al(C2H5)3, in which the metal's precursor changes", "Thermal ALD on Al₃Ti(110) from Ti(N(CH3)2)3Cp, in which the co-reactant changes", "Thermal ALD from Ti(N(CH3)2)3Cp and Al(C2H5)3, in which the film or its face changes"], "conditions": "Ti(N(CH3)2)3Cp at 10 Pa for 2 s, then Al(C2H5)3 at 100 Pa for 10 s, each followed by 5 s in vacuum. Single Al(C2H5)3 units are in equilibrium with larger molecules, which are taken to land as such units with no barrier.", "method": {"slab": "The slab was cut from the crystal at rev-vdW-DF2's lattice (a = 3.833, c = 8.610 Å), and is 8.1 Å thick, with its lowest 57% of atoms held and Al outermost. In rev-vdW-DF2 it had the lowest surface energy of 23 endings of 9 low-index faces that aren't polar, each in its smallest cell, at chemical potentials midway between those of the film's equilibria with its two neighbouring solids.", "dft": "Plane-wave PAW DFT in our DFT code. Each adsorbed fragment and each step was calculated alone on a slab about 11 to 14 Å wide. Learned potentials proposed poses and paths, and rev-vdW-DF2 gave the structures and the adsorbates' harmonic vibrations. r²SCAN+rVV10, optB88-vdW and RPBE are single points on those. optB88-vdW is close kin to rev-vdW-DF2, so their agreement shows little. RPBE has no dispersion, and can leave a molecule unbound on those structures, which acts as a false barrier to its landing, so its kinetics means little for bulky precursors.", "network": "The steps were listed by rule: the loss of each ligand, the scissions of small fragments, chosen transfers of H and of ligands, and the ways to volatile products. A step outside that list may be faster. A metal complex or silane that any of our cycles doses is taken only in the pose in which it lands, even where a step makes it on the face. Some have a form that is lower by 0.2 to about 2 eV, so such a step can be far too slow. A larger ligand breaks down only by the one or two routes that a rough search with the learned potential PET-MAD found easiest, and takes H in one order. That choice matters: for one Ru precursor, adding other cycles' carbon fragments cut the growth 7 to 600 times, and the precursor's own deposition thousands of times. The co-reactant by itself runs on all this cycle's steps, which depend on the precursor's ligands, so its own deposit, and whether growth counts as self-limited, can differ greatly between cycles on one face.", "rates": "Harmonic transition-state theory, on the adsorbates' own modes less a saddle's lowest, with those under 50 cm⁻¹ raised to that, and ideal gases with their full entropy. There's no tunnelling, and equivalent paths count once. Diffusion and a molecule's landing in its adsorbed state are assumed to have no barrier. An atom joins or leaves a solid, with no barrier, as a bare adatom. On a flat face a lone one usually lies well above the solid, so the last ligand may leave more easily at a real step or island. A metal atom can also do so with one of the face's O, as at a kink, and in a further run with one halogen. Either can give etching, which may or may not be real. Where DFT's layers of a compound film's own elements, or of Al or Zn, gather into islands, atoms also pass straight between those and the solids, which can speed etching as well as growth, though a step's values are a lone adatom's. Other atoms first have to leave theirs.", "simulation": "Our own mean-field rate equations, with 15 sites a nm² and nothing fitted to measurements, ran from the clean face for up to 100 cycles. Residues can go on building up for thousands, so even a growth that isn't marked as still changing may later fall, or stop. By-products never return, one with a metal, Si or B but no C or H leaves no faster than its vapour pressure in that functional allows (where it isn't also a reactant, and the calculated solids and 100 Pa of O2 can make it up; RPBE's is often many powers of ten above the others', and can give false etching), and the face keeps its structure. In a cycle, residues stay on top and block the face, and a solid that their chemical potentials favour is only noted. The precursor was also run by itself, on the steps that all its cycles on this face share, and once more with its metal's carbides, nitrides, oxides and phosphides free to grow and one atomic layer of the film within reach. Any carbon of its own can also become graphite, with no barrier, in a third such run, and in no other. In those three its own O, and its N except on a nitride, are crowded as its other fragments are. No other solid has a surface of its own, so the model can miss the growth of an oxide that ends a real window. The cycles ended sooner only where they repeated exactly, or were very slow to integrate. Any others are marked as still changing if their deposit varied by over 5% plus 0.005 atoms a nm² in the last 30, unless they swing. A swing's mean can depend on the time steps. The metal and each calculated compound of the film's two elements can grow, with no barrier to nucleation or to mixing, though a bare metal atom reaches a compound only through its pure solid, and one atomic layer of the earlier film can react in each cycle, or in the whole of a reactant's run by itself. Many windows rest on that depth. Bare foreign adatoms that are under 1e-20 a site name no solid, unless the face also holds islands of them, or bare carbon chains.", "crowding": "A fragment's binding weakens as in DFT's layers of it, or of one with the same two or more atoms other than H, and steeply beyond the densest, which a small cell can make too sharp for a large ligand. Any other, and NH3, is raised by the layer's spreading pressure times its van der Waals footprint, and if it's volatile by at most its binding. Any attraction in DFT's layers is left out, unless single atoms gather into islands. A gas with a calculated vapour pressure counts as volatile above 1e-4 Pa, a sharp switch that can itself start or stop the growth. Only this cycle's own layers lend their curves, so another cycle on this face may crowd the same fragment differently. A molecule that may lie on top of the layer takes almost no room, so one that evaporates slowly can pile up past a layer. A metal complex's saddle is raised as its reactants are, and any other by the mean of its two sides. There are no hydrogen bonds between unlike species, so NH3 and H2O are hindered too much. In 5678 of our rev-vdW-DF2 calculations of a fragment or a saddle in a layer of another, made after this rule was chosen, the mean rise was 0.52 eV, and 0.80 eV by this rule, whose mean error was 0.50 eV (77% of the rises' mean size). 40% of those layers were of O, CO, Cl or F, and 75% on pure metals. A full layer can jam, since a step's products need their whole size in it, which can give a false lack of growth. Growth can be very sensitive to those sizes: making one residue 7% smaller cut one cycle's a hundredfold, and giving fragments that differ only in H their own sizes, in place of one, moved some onsets by over 200 K, in several functionals alike. The model also assumes that H crowds only H, that bare metal atoms crowd only each other, that a co-reactant's own O, N, halogen, Si, B, Al or Zn species crowd only each other (but for O beside a halide or oxide precursor), and that all the rest crowd each other. In DFT's layers those groups do crowd each other. The assumption stands in for a real layer's defects and for reactions on top of it, so the groups' amounts can add up to more than a real face holds. One further run has a single group. Where a layer was calculated in two cells, and its lone fragment binds more strongly in the wider one than in the narrower, that gain is left out, as is any smaller repulsion."}, "checks_against_measurements": ["This model missed our pass mark against published processes (70% of each outcome right, and temperatures within 50 K, better than guessing their median and 75% in order). So did an earlier version, whose cases guided its changes. It ran at its own doses, on flat faces, and is fitted to no case, but wasn't built blind to any. Growth counted, self-limited or not, at any temperature that the paper tried, unless one foreign solid stayed favoured. The figures are rev-vdW-DF2's. Its new cases are too few for a pass. Of 6 processes that grew the metal, it grew it in 3, but all of those are just old cases with one more dose. In 6 that grew an oxide or a nitride, it grew no metal, but nothing else either. For 7 precursors, its temperatures of decomposition were a mean 219 K from the published ones (42% of the absolute temperature; +162 K with its sign), or 120 K (23%; +40 K) if their carbon can become graphite, against 85 K for guessing their median. Many of the published ones are only upper bounds, and one is disputed. On the old cases, which are no test of the changes, it grew the metal in 19 of the 24 that did (RPBE in 4, and rev-vdW-DF2 in 2 if every adsorbate crowds every other), and wrongly in 3 of the 11 that didn't. It was off by 78 K (16%; +58 K) in 18 lowest reported temperatures of growth, against 47 K for guessing, and by 267 K (50%; +255 K) in 8 of decomposition, or 126 K (24%; +37 K) with graphite, against 86 K. Temperatures outside 50 to 650 °C count as those ends, and without graphite 9 of the 15 precursors didn't decompose below 650 °C. Most of the processes that grew the metal burn the ligands of Ru, Rh or Ir, and none confirms the model's growth from a chloride, or of a silicide or an aluminide.", "Against the tabulated enthalpies of 26 whole reactions of 12 precursors (halides, carbonyls and RuO₄), for each molecule of precursor, the mean absolute error was 1.57 eV (47% of the mean size) in rev-vdW-DF2, 1.59 (47%) in r²SCAN+rVV10, 1.94 (57%) in optB88-vdW and 1.76 (52%) in RPBE. Every one was too far uphill in every method, so the methods' spread doesn't show this error. VASP repeated three of them in all but RPBE, and was a further 0.05 to 0.36 eV uphill (2% to 13% of the error). In rev-vdW-DF2, 93 differences between them of over 0.3 eV (5.1 on average) were 15% off, and 95% had the right sign. So rev-vdW-DF2 missed our pass mark (0.5 eV and 15%). For 3 that burn two precursors' ligands, the mean absolute error was 5.53 eV (8.9% of the mean size) in rev-vdW-DF2, 4.46 (7.1%) in r²SCAN+rVV10, 5.67 (9.1%) in optB88-vdW and 4.88 (7.8%) in RPBE. So rev-vdW-DF2 missed our pass mark (the same).", "Against 15 barriers of small molecules on Ru, Rh, Ir and NiAl, derived from measurements (three are those of functionals that match molecular beams, one of them RPBE), the mean absolute error was 0.41 eV (46% of the mean size) in rev-vdW-DF2, 0.50 (55%) in r²SCAN+rVV10, 0.35 (39%) in optB88-vdW and 0.16 (18%) in RPBE. On average rev-vdW-DF2 put the 7 from the gas 0.56 eV (77%) too low, the 5 splittings on the surface 0.29 eV (31%) too low and the 3 recombinations 0.28 eV (22%) too high. In rev-vdW-DF2, 29 differences between them of over 0.2 eV (0.87 on average) were 58% off, and 86% had the right sign. So rev-vdW-DF2 missed our pass mark (0.2 eV and 25%, with differences under 50% off and 85% right in sign). RPBE met it. Trends between faces are barely tested. No measured case had a halogen, a precursor or a large ligand, or was on Mo or a silicide.", "Against 9 binding energies of H, O and small molecules on Ru, Rh and Ir, derived from measurements, the mean absolute error was 0.33 eV (29% of the mean size) in rev-vdW-DF2, 0.49 (43%) in r²SCAN+rVV10, 0.33 (29%) in optB88-vdW and 0.29 (25%) in RPBE. In rev-vdW-DF2, all of them were too strong. RPBE's error is mostly that of NH₃ and two alkanes, which it binds too weakly or not at all. In rev-vdW-DF2, 7 differences between them of over 0.2 eV (0.61 on average) were 25% off, and 100% had the right sign. So rev-vdW-DF2 missed our pass mark (0.2 eV and 25%, with differences under 50% off and 85% right in sign). Trends between faces are barely tested. No measured case had a halogen, a precursor or a large ligand, or was on Mo or a compound."], "this_network": {"fragments": 80, "steps": {"with a saddle": 119, "with no saddle on their lowest proposed path": 2, "with an estimated top": 2}, "layers": 17}, "how_steps_are_given": "Each functional's list is the reaction energy and the barrier (electronic, in eV), and log10 of the rate constant per second at 200, 300 and 400 °C. All are for the bare face, and count from reactants that lie apart, so crowding changes them. A rate is the constant times each reactant's coverage, and a landing's is for one site at its dose's pressure. The bonds and the prefactor are rev-vdW-DF2's, and the prefactor goes with the electronic barrier at 300 °C. The lists of fastest steps rank only scissions, chosen transfers and desorption, and not additions or most other reverse steps, which may be faster.", "cycle": {"simulation": "rev-vdW-DF2's at 400 °C", "outcome": "no growth of Al3Ti, with solid TiC favoured", "route": "A closed route for one unit of film, which doesn't run at any useful rate. It's pieced together from the commonest steps in any of that simulation's cycles, with a preference for taking up a co-reactant and for ordinary by-products.", "net": {"reaction": "Ti(N(CH3)2)3Cp(g) + 3 Al(C2H5)3(g) → Al3Ti(s) + 3 CH3NCH2(g) + 23/2 C2H4(g) + 7/2 H2(g)", "electronic energy, and free energy at 200, 300 and 400 °C with each gas at 1 bar, in eV": {"rev-vdW-DF2": [12.2, 1.53, -0.4, -2.3], "r²SCAN+rVV10": [13.49, 2.81, 0.89, -1.02], "optB88-vdW": [12.52, 1.84, -0.08, -1.98], "RPBE": [9.58, -1.09, -3.02, -4.92]}, "agreement": "The functionals disagree on the sign at 300 °C, where they differ by up to 3.91 eV, or 356% of its mean size.", "by_other_methods": {"about": "Enthalpy at 298 K, partly from measurement. The gases and the solid's free atoms are in each method, in Gaussians, with rev-vdW-DF2's vibrations. The atoms condense by their elements' measured enthalpies of sublimation (CRC Handbook, 2000), and a compound forms from its elements in rev-vdW-DF2. It has no spin–orbit coupling, whose lowering of a heavy atom would put deposition further downhill. No rate or simulation uses it. Against the tabulated enthalpies of 12 reductions of gaseous halides and oxides by H₂, the mean absolute error was 0.46 eV (20% of the mean size) in ωB97M-V, 0.55 (23%) in ωB97M(2) and 0.35 (15%) in CCSD(T). So ωB97M-V missed our pass mark (0.5 eV and 15%). On the 26 reactions by which the slabs' methods were checked, the mean absolute error was 0.72 eV (21% of the mean size) in ωB97M-V, 0.85 (25%) in ωB97M(2) and 0.32 (9.4%) in CCSD(T). On the 3 that burn ligands, the mean absolute error was 1.68 eV (2.7% of the mean size) in ωB97M-V, 1.68 (2.7%) in ωB97M(2) and 0.32 (2.1%) in CCSD(T) (on the 1 that gave a value). No scored case had Rh or Ir.", "enthalpy_at_25_°C_eV": {"CCSD(T)": 10.72, "ωB97M-V": 10.79, "ωB97M(2)": 11.32}}}, "doses": [{"dose": "Ti(N(CH3)2)3Cp", "sum": "Ti(N(CH3)2)3Cp(g) → Ti(cyclo[CCHCHCHCH])* + 3 CH3NCH2(g) + 2 H2(g)", "steps": [{"step": "Ti(N(CH3)2)3Cp(g) → Ti(N(CH3)2)3(Cp)*", "rev-vdW-DF2": [-1.11, 0.0, 3.7, 3.7, 3.6], "r²SCAN+rVV10": [-1.19, 0.0, 3.7, 3.7, 3.6], "optB88-vdW": [-1.23, 0.0, 3.7, 3.7, 3.6], "RPBE": [0.56, 0.56, -10.5, -9.2, -8.2]}, {"step": "Ti(N(CH3)2)3(Cp)* → Ti(N(CH3)2)2(Cp)* + N(CH3)2*", "rev-vdW-DF2": [-1.54, 0.58, 5.7, 6.7, 7.5], "r²SCAN+rVV10": [-1.67, 0.39, 7.7, 8.4, 8.9], "optB88-vdW": [-1.45, 0.54, 6.1, 7.1, 7.8], "RPBE": [-1.04, 0.92, 2.1, 3.7, 4.9], "bonds_at_the_saddle": "Ti–N 3.01 Å", "log10_prefactor": 11.8}, {"step": "Ti(N(CH3)2)2(Cp)* → Ti(N(CH3)2)(Cp)* + N(CH3)2*", "rev-vdW-DF2": [-0.46, 0.55, 7.8, 8.8, 9.5], "r²SCAN+rVV10": [-0.41, 0.53, 8.0, 9.0, 9.6], "optB88-vdW": [-0.42, 0.55, 7.8, 8.8, 9.5], "RPBE": [-0.65, 0.41, 9.3, 10.0, 10.5], "bonds_at_the_saddle": "Ti–N 3.85 Å", "log10_prefactor": 13.6}, {"step": "Ti(N(CH3)2)(Cp)* → Ti(Cp)* + N(CH3)2*", "rev-vdW-DF2": [-0.03, 0.88, 4.0, 5.6, 6.8], "r²SCAN+rVV10": [-0.24, 0.81, 4.7, 6.2, 7.2], "optB88-vdW": [-0.03, 0.88, 4.0, 5.6, 6.7], "RPBE": [-0.35, 0.7, 5.9, 7.2, 8.1], "bonds_at_the_saddle": "Ti–N 3.19 Å", "log10_prefactor": 13.3}, {"step": "Ti(Cp)* → Ti(cyclo[CCHCHCHCH])* + H*", "rev-vdW-DF2": [0.64, 1.7, -4.1, -1.2, 0.8], "r²SCAN+rVV10": [0.74, 1.96, -6.8, -3.5, -1.1], "optB88-vdW": [0.63, 1.76, -4.7, -1.8, 0.3], "RPBE": [0.93, 1.9, -6.2, -3.0, -0.7], "bonds_at_the_saddle": "C–H 1.62 Å", "log10_prefactor": 13.7}, {"step": "N(CH3)2* → CH3NCH2* + H*", "times": "3", "rev-vdW-DF2": [0.84, 1.24, 1.4, 3.4, 4.8], "r²SCAN+rVV10": [0.94, 1.33, 0.4, 2.6, 4.1], "optB88-vdW": [0.82, 1.31, 0.6, 2.8, 4.3], "RPBE": [1.16, 1.48, -1.1, 1.3, 3.1], "bonds_at_the_saddle": "C–H 1.60 Å", "log10_prefactor": 14.3}, {"step": "CH3NCH2* → CH3NCH2(g)", "times": "3", "rev-vdW-DF2": [1.36, 1.36, 4.2, 6.6, 8.2], "r²SCAN+rVV10": [1.42, 1.42, 3.6, 6.1, 7.8], "optB88-vdW": [1.43, 1.43, 3.5, 6.0, 7.8], "RPBE": [0.39, 0.39, 13.0, 13.1, 13.1], "log10_prefactor": 18.6}, {"step": "2 H* → H2*", "times": "2", "note": "Its top is the highest of several saddles.", "rev-vdW-DF2": [0.25, 0.7, 6.2, 7.6, 8.6], "r²SCAN+rVV10": [0.32, 0.78, 5.4, 7.0, 8.1], "optB88-vdW": [0.21, 0.68, 6.4, 7.8, 8.8], "RPBE": [-0.02, 0.54, 7.9, 9.1, 9.9], "bonds_at_the_saddle": "H–H 0.78 Å", "log10_prefactor": 13.8}, {"step": "H2* → H2(g)", "times": "2", "rev-vdW-DF2": [0.05, 0.05, 11.3, 11.2, 11.1], "r²SCAN+rVV10": [0.05, 0.05, 11.3, 11.2, 11.2], "optB88-vdW": [0.06, 0.06, 11.1, 11.1, 11.0], "RPBE": [-0.01, 0.0, 11.9, 11.8, 11.6], "log10_prefactor": 11.7}]}, {"dose": "Al(C2H5)3", "sum": "3 Al(C2H5)3(g) + Ti(cyclo[CCHCHCHCH])* → Al3Ti(s) + 23/2 C2H4(g) + 3/2 H2(g)", "steps": [{"step": "Al(C2H5)3(g) → Al(C2H5)* + 2 C2H5*", "times": "3", "note": "No minimum was found for Al(C2H5)3*, whose pieces stand for it.", "rev-vdW-DF2": [-1.29, 0.0, 4.9, 4.8, 4.8], "r²SCAN+rVV10": [-1.32, 0.0, 4.9, 4.8, 4.8], "optB88-vdW": [-1.29, 0.0, 4.9, 4.8, 4.8], "RPBE": [-0.41, 0.0, 4.8, 4.3, 3.9]}, {"step": "Ti(cyclo[CCHCHCHCH])* → Ti* + cyclo[CCHCHCHCH]*", "rev-vdW-DF2": [1.87, 2.01, -7.8, -4.1, -1.4], "r²SCAN+rVV10": [1.96, 2.1, -8.7, -4.8, -2.1], "optB88-vdW": [1.81, 1.95, -7.1, -3.5, -0.9], "RPBE": [1.87, 1.95, -7.1, -3.5, -1.0], "bonds_at_the_saddle": "Ti–C 3.55 Å", "log10_prefactor": 13.6}, {"step": "cyclo[CCHCHCHCH]* → cyclo[CCCHCHCH]* + H*", "rev-vdW-DF2": [-0.14, 0.92, 4.7, 6.1, 7.1], "r²SCAN+rVV10": [-0.17, 1.07, 3.1, 4.8, 6.0], "optB88-vdW": [-0.07, 0.99, 3.9, 5.5, 6.6], "RPBE": [0.19, 1.23, 1.4, 3.4, 4.9], "bonds_at_the_saddle": "C–H 1.39 Å", "log10_prefactor": 14.2}, {"step": "cyclo[CCCHCHCH]* → CCHCHCHC*", "rev-vdW-DF2": [0.36, 0.56, 7.5, 8.5, 9.2], "r²SCAN+rVV10": [0.41, 0.64, 6.6, 7.8, 8.6], "optB88-vdW": [0.35, 0.49, 8.2, 9.1, 9.7], "RPBE": [0.61, 0.61, 6.8, 8.0, 8.9], "bonds_at_the_saddle": "C–C 2.10 Å", "log10_prefactor": 13.4}, {"step": "CCHCHCHC* → CHCHC* + CHC*", "rev-vdW-DF2": [0.39, 1.22, 0.8, 2.9, 4.4], "r²SCAN+rVV10": [0.36, 1.29, 0.0, 2.3, 3.9], "optB88-vdW": [0.29, 1.16, 1.4, 3.4, 4.9], "RPBE": [0.49, 1.27, 0.2, 2.5, 4.1], "bonds_at_the_saddle": "C–C 2.16 Å", "log10_prefactor": 13.6}, {"step": "Al(C2H5)* → Al* + C2H5*", "times": "3", "rev-vdW-DF2": [0.48, 1.06, 1.4, 3.3, 4.7], "r²SCAN+rVV10": [0.59, 1.08, 1.2, 3.1, 4.5], "optB88-vdW": [0.45, 1.06, 1.3, 3.3, 4.6], "RPBE": [0.52, 1.23, -0.4, 1.8, 3.4], "bonds_at_the_saddle": "Al–C 2.48 Å", "log10_prefactor": 12.6}, {"step": "CHCHC* → CCHC* + H*", "rev-vdW-DF2": [0.21, 1.04, 3.6, 5.3, 6.5], "r²SCAN+rVV10": [0.29, 1.17, 2.1, 4.1, 5.5], "optB88-vdW": [0.2, 1.07, 3.3, 5.0, 6.3], "RPBE": [0.38, 1.18, 2.0, 4.0, 5.4], "bonds_at_the_saddle": "C–H 1.58 Å", "log10_prefactor": 14.4}, {"step": "C2H5* → C2H4* + H*", "times": "9", "rev-vdW-DF2": [0.53, 1.28, 0.5, 2.6, 4.1], "r²SCAN+rVV10": [0.55, 1.33, -0.1, 2.1, 3.7], "optB88-vdW": [0.56, 1.34, -0.2, 2.0, 3.6], "RPBE": [0.93, 1.48, -1.6, 0.9, 2.7], "bonds_at_the_saddle": "C–H 1.63 Å", "log10_prefactor": 13.9}, {"step": "CCHC* → CCC* + H*", "rev-vdW-DF2": [-0.05, 1.43, -0.7, 1.8, 3.5], "r²SCAN+rVV10": [-0.15, 1.52, -1.5, 1.1, 2.9], "optB88-vdW": [-0.06, 1.46, -1.0, 1.5, 3.3], "RPBE": [0.0, 1.5, -1.4, 1.2, 3.0], "bonds_at_the_saddle": "C–H 1.32 Å", "log10_prefactor": 14.4}, {"step": "CCC* → C2* + C*", "rev-vdW-DF2": [1.58, 2.37, -11.4, -7.0, -4.0], "r²SCAN+rVV10": [1.74, 2.62, -14.0, -9.2, -5.9], "optB88-vdW": [1.57, 2.35, -11.2, -6.9, -3.9], "RPBE": [1.68, 2.6, -13.8, -9.1, -5.7], "bonds_at_the_saddle": "C–C 2.04 Å", "log10_prefactor": 13.8}, {"step": "C2* + H* → CHC*", "rev-vdW-DF2": [-0.48, 0.65, 6.4, 7.6, 8.5], "r²SCAN+rVV10": [-0.54, 0.67, 6.1, 7.4, 8.3], "optB88-vdW": [-0.47, 0.63, 6.6, 7.8, 8.6], "RPBE": [-0.53, 0.58, 7.2, 8.3, 9.0], "bonds_at_the_saddle": "C–H 1.83 Å", "log10_prefactor": 13.3}, {"step": "2 H* → H2*", "times": "3/2", "values": "as above"}, {"step": "H2* → H2(g)", "times": "3/2", "values": "as above"}, {"step": "Ti* → Ti(s)", "reaction_energy_eV": {"rev-vdW-DF2": -0.8, "r²SCAN+rVV10": -0.58, "optB88-vdW": -0.79, "RPBE": -0.67}}, {"step": "1/3 Ti(s) + Al* → 1/3 Al3Ti(s)", "times": "3", "reaction_energy_eV": {"rev-vdW-DF2": -0.56, "r²SCAN+rVV10": -0.66, "optB88-vdW": -0.54, "RPBE": -0.55}}, {"step": "C2H4* → C2H4(g)", "times": "23/2", "rev-vdW-DF2": [0.48, 0.48, 12.0, 12.8, 13.1], "r²SCAN+rVV10": [0.52, 0.52, 11.6, 12.5, 13.1], "optB88-vdW": [0.5, 0.5, 11.8, 12.6, 13.1], "RPBE": [-0.17, 0.0, 13.0, 13.1, 13.1], "log10_prefactor": 17.0}, {"step": "CHC* + H* → C2H2*", "times": "3", "rev-vdW-DF2": [-0.56, 0.48, 8.7, 9.6, 10.2], "r²SCAN+rVV10": [-0.61, 0.45, 9.0, 9.8, 10.4], "optB88-vdW": [-0.54, 0.51, 8.4, 9.3, 10.0], "RPBE": [-0.65, 0.31, 10.6, 11.1, 11.5], "bonds_at_the_saddle": "C–H 1.72 Å", "log10_prefactor": 13.8}, {"step": "C2H2* + H* → CH2CH*", "times": "5/2", "rev-vdW-DF2": [0.06, 0.66, 6.1, 7.4, 8.2], "r²SCAN+rVV10": [0.04, 0.72, 5.5, 6.8, 7.8], "optB88-vdW": [0.04, 0.71, 5.7, 7.0, 7.9], "RPBE": [-0.14, 0.63, 6.5, 7.7, 8.5], "bonds_at_the_saddle": "C–H 1.44 Å", "log10_prefactor": 13.2}, {"step": "CH2CH* + H* → C2H4*", "times": "5/2", "rev-vdW-DF2": [-0.11, 0.75, 5.1, 6.6, 7.6], "r²SCAN+rVV10": [-0.08, 0.79, 4.8, 6.3, 7.3], "optB88-vdW": [-0.17, 0.72, 5.5, 6.9, 7.8], "RPBE": [-0.34, 0.5, 7.9, 8.8, 9.5], "bonds_at_the_saddle": "C–H 1.54 Å", "log10_prefactor": 13.2}, {"step": "C2H2* → 2 CH*", "times": "1/2", "rev-vdW-DF2": [0.17, 0.77, 5.7, 7.0, 8.0], "r²SCAN+rVV10": [0.13, 0.82, 5.1, 6.5, 7.6], "optB88-vdW": [0.13, 0.7, 6.4, 7.6, 8.5], "RPBE": [0.27, 0.74, 5.9, 7.2, 8.2], "bonds_at_the_saddle": "C–C 2.08 Å", "log10_prefactor": 13.8}, {"step": "CH* + C* → CHC*", "rev-vdW-DF2": [-0.39, 0.48, 7.8, 8.7, 9.3], "r²SCAN+rVV10": [-0.35, 0.58, 6.8, 7.9, 8.6], "optB88-vdW": [-0.33, 0.45, 8.2, 9.0, 9.6], "RPBE": [-0.49, 0.41, 8.5, 9.3, 9.9], "bonds_at_the_saddle": "C–C 2.23 Å", "log10_prefactor": 12.9}]}]}, "competing_reactions": {"fastest_steps_of_each_reactant_and_ligand": {"Ti(N(CH3)2)3(Cp)*": [{"step": "Ti(N(CH3)2)3(Cp)* → Ti(N(CH3)2)3Cp(g)", "rev-vdW-DF2": [1.11, 1.11, 9.5, 11.3, 12.6], "r²SCAN+rVV10": [1.19, 1.19, 8.6, 10.5, 11.9], "optB88-vdW": [1.23, 1.23, 8.1, 10.2, 11.6], "RPBE": [-0.56, 0.0, 13.0, 13.1, 13.1], "log10_prefactor": 21.0}, {"step": "Ti(N(CH3)2)3(Cp)* → Ti(N(CH3)2)2(Cp)* + N(CH3)2*", "values": "as above"}, {"step": "Ti(N(CH3)2)3(Cp)* → Ti(cyclo[CCHCHCHCH])(N(CH3)2)3* + H*", "rev-vdW-DF2": [0.02, 1.06, 2.7, 4.4, 5.6], "r²SCAN+rVV10": [0.06, 1.11, 2.2, 4.0, 5.3], "optB88-vdW": [0.03, 1.18, 1.5, 3.4, 4.8], "RPBE": [0.52, 1.76, -4.7, -1.7, 0.4], "bonds_at_the_saddle": "C–H 1.39 Å", "log10_prefactor": 13.7}], "N(CH3)2*": [{"step": "N(CH3)2* → CH3NCH2* + H*", "values": "as above"}], "(Cp)*": [{"step": "(Cp)* → cyclo[CCHCHCHCH]* + H*", "rev-vdW-DF2": [0.5, 1.02, 3.6, 5.2, 6.3], "r²SCAN+rVV10": [0.49, 1.0, 3.8, 5.3, 6.4], "optB88-vdW": [0.48, 1.1, 2.7, 4.4, 5.6], "RPBE": [0.67, 1.22, 1.5, 3.4, 4.8], "bonds_at_the_saddle": "C–H 1.64 Å", "log10_prefactor": 14.1}], "C2H5*": [{"step": "C2H5* → CH3CH* + H*", "rev-vdW-DF2": [0.23, 1.03, 3.0, 4.6, 5.7], "r²SCAN+rVV10": [0.23, 1.01, 3.2, 4.7, 5.9], "optB88-vdW": [0.26, 1.13, 1.9, 3.7, 5.0], "RPBE": [0.58, 1.39, -0.8, 1.5, 3.1], "bonds_at_the_saddle": "C–H 1.70 Å", "log10_prefactor": 13.6}, {"step": "C2H5* → C2H4* + H*", "values": "as above"}, {"step": "C2H5* → CH2* + CH3*", "rev-vdW-DF2": [0.15, 1.63, -3.5, -0.7, 1.4], "r²SCAN+rVV10": [0.12, 1.63, -3.5, -0.6, 1.4], "optB88-vdW": [0.11, 1.68, -4.1, -1.1, 1.0], "RPBE": [0.33, 1.9, -6.3, -3.0, -0.6], "bonds_at_the_saddle": "C–C 2.20 Å", "log10_prefactor": 13.7}]}, "the_precursor_alone": {"about": "One dose and purge of the precursor on the clean face at 400 °C, in rev-vdW-DF2's simulation.", "gases_given_off_less_taken_up_per_nm2": {"H2(g)": 3.1, "Ti(N(CH3)2)3Cp(g)": -0.32, "CH3NCH2(g)": 0.0083}, "left_on_each_nm2": {"N*": 0.95, "CCC*": 0.68, "Al*": 0.28, "Ti(cyclo[CCHCHCHCH])*": 0.24, "C*": 0.17}, "one_of_its_routes": "Ti(N(CH3)2)3Cp(g) → Ti(cyclo[CCHCHCHCH])* + 2 CCC* + 19/2 H2(g) + 3 N*", "steps": [{"step": "Ti(N(CH3)2)3Cp(g) → Ti(N(CH3)2)3(Cp)*", "values": "as above"}, {"step": "Ti(N(CH3)2)3(Cp)* → Ti(N(CH3)2)2(Cp)* + N(CH3)2*", "values": "as above"}, {"step": "Ti(N(CH3)2)2(Cp)* → Ti(N(CH3)2)(Cp)* + N(CH3)2*", "values": "as above"}, {"step": "Ti(N(CH3)2)(Cp)* → Ti(Cp)* + N(CH3)2*", "values": "as above"}, {"step": "Ti(Cp)* → Ti(cyclo[CCHCHCHCH])* + H*", "values": "as above"}, {"step": "N(CH3)2* → CH3NCH2* + H*", "times": "3", "values": "as above"}, {"step": "CH3NCH2* → CH3NCH* + H*", "times": "3", "rev-vdW-DF2": [0.15, 0.51, 9.1, 9.9, 10.4], "r²SCAN+rVV10": [0.17, 0.53, 8.8, 9.6, 10.2], "optB88-vdW": [0.19, 0.57, 8.5, 9.3, 9.9], "RPBE": [0.29, 0.61, 8.0, 9.0, 9.6], "bonds_at_the_saddle": "C–H 1.57 Å", "log10_prefactor": 14.3}, {"step": "CH3NCH* → CH3N* + CH*", "times": "3", "rev-vdW-DF2": [-0.99, 0.56, 7.9, 8.9, 9.6], "r²SCAN+rVV10": [-1.11, 0.53, 8.3, 9.2, 9.8], "optB88-vdW": [-1.06, 0.55, 8.0, 9.0, 9.6], "RPBE": [-0.87, 0.65, 7.0, 8.1, 8.9], "bonds_at_the_saddle": "C–N 1.87 Å", "log10_prefactor": 13.8}, {"step": "CH3N* → CH2N* + H*", "times": "3", "rev-vdW-DF2": [0.53, 1.07, 2.7, 4.5, 5.7], "r²SCAN+rVV10": [0.57, 1.13, 2.1, 3.9, 5.2], "optB88-vdW": [0.59, 1.13, 2.1, 4.0, 5.3], "RPBE": [0.72, 1.25, 0.8, 2.9, 4.4], "bonds_at_the_saddle": "C–H 1.67 Å", "log10_prefactor": 13.9}, {"step": "CH2N* → HCN* + H*", "times": "3", "rev-vdW-DF2": [0.63, 1.15, 2.1, 4.0, 5.3], "r²SCAN+rVV10": [0.74, 1.26, 1.0, 3.1, 4.5], "optB88-vdW": [0.61, 1.16, 2.0, 3.9, 5.2], "RPBE": [0.87, 1.36, -0.2, 2.1, 3.7], "bonds_at_the_saddle": "C–H 1.63 Å", "log10_prefactor": 14.1}, {"step": "HCN* → CH* + N*", "times": "3", "rev-vdW-DF2": [-0.64, 0.52, 8.1, 9.0, 9.6], "r²SCAN+rVV10": [-0.76, 0.49, 8.4, 9.2, 9.8], "optB88-vdW": [-0.71, 0.49, 8.4, 9.2, 9.9], "RPBE": [-0.61, 0.43, 9.0, 9.8, 10.3], "bonds_at_the_saddle": "C–N 1.90 Å", "log10_prefactor": 13.6}, {"step": "CH* → C* + H*", "times": "4", "rev-vdW-DF2": [0.78, 1.22, 1.5, 3.6, 5.0], "r²SCAN+rVV10": [0.83, 1.34, 0.3, 2.6, 4.2], "optB88-vdW": [0.74, 1.19, 1.8, 3.8, 5.3], "RPBE": [0.88, 1.3, 0.7, 2.9, 4.4], "bonds_at_the_saddle": "C–H 1.82 Å", "log10_prefactor": 14.3}, {"step": "CH* + C* → CHC*", "times": "2", "values": "as above"}, {"step": "CHC* → C2* + H*", "times": "2", "rev-vdW-DF2": [0.48, 1.13, 2.6, 4.5, 5.9], "r²SCAN+rVV10": [0.54, 1.21, 1.8, 3.8, 5.3], "optB88-vdW": [0.47, 1.1, 3.0, 4.9, 6.2], "RPBE": [0.53, 1.1, 3.0, 4.8, 6.1], "bonds_at_the_saddle": "C–H 1.83 Å", "log10_prefactor": 14.5}, {"step": "C2* + C* → CCC*", "times": "2", "rev-vdW-DF2": [-1.58, 0.79, 4.4, 5.9, 6.9], "r²SCAN+rVV10": [-1.74, 0.88, 3.5, 5.1, 6.3], "optB88-vdW": [-1.57, 0.78, 4.5, 6.0, 7.0], "RPBE": [-1.68, 0.93, 3.0, 4.7, 5.9], "bonds_at_the_saddle": "C–C 2.04 Å", "log10_prefactor": 12.9}, {"step": "2 H* → H2*", "times": "19/2", "values": "as above"}, {"step": "H2* → H2(g)", "times": "19/2", "values": "as above"}]}, "by_thermodynamics": {"about": "Each reactant's most favourable overall reaction by itself or with the film, whatever its rate, among the calculated solids and this network's gases, by rev-vdW-DF2's free energy at 300 °C.", "Ti(N(CH3)2)3Cp": {"reaction": "10 Al3Ti(s) + Ti(N(CH3)2)3Cp(g) → 3 AlN(s) + 11 TiC(s) + 27 Al(s) + 23/2 H2(g)", "electronic energy, and free energy at 200, 300 and 400 °C with each gas at 1 bar, in eV": {"rev-vdW-DF2": [-9.71, -18.32, -19.54, -20.78], "r²SCAN+rVV10": [-9.84, -18.44, -19.67, -20.91], "optB88-vdW": [-10.56, -19.16, -20.39, -21.63], "RPBE": [-4.53, -13.14, -14.36, -15.6]}, "agreement": "The functionals agree on the sign at 300 °C, where they differ by up to 6.03 eV, or 33% of its mean size."}, "Al(C2H5)3": {"reaction": "6 Al3Ti(s) + Al(C2H5)3(g) → 6 TiC(s) + 19 Al(s) + 15/2 H2(g)", "electronic energy, and free energy at 200, 300 and 400 °C with each gas at 1 bar, in eV": {"rev-vdW-DF2": [-0.01, -5.24, -5.99, -6.75], "r²SCAN+rVV10": [0.39, -4.83, -5.59, -6.35], "optB88-vdW": [0.03, -5.2, -5.95, -6.71], "RPBE": [2.51, -2.72, -3.47, -4.23]}, "agreement": "The functionals agree on the sign at 300 °C, where they differ by up to 2.52 eV, or 48% of its mean size."}}, "decomposition_in_the_gas": {"method": "Single points in Gaussian bases in our DFT code, on PBE0-D3(BJ) structures, for the single steps that a search with the learned potential OrbMol-v2 found likeliest. Saddles have transition-state theory's rates, and bonds that break without one a ceiling, from rejoining at every collision. The rates are for 10 Pa of the vapour in 100 Pa of N2, and are forward ones alone, so less is lost where the products rejoin. Surfaces, chains and routes of several steps aren't counted, and can be far faster. Against 5 measured rates of silanes' and aluminium alkyls' eliminations at high pressure, the rates were off by a mean factor of 18.1 in ωB97M-V, 19.8 in PBE0-D3(BJ) and 86.0 in r²SCAN-D4. As free-energy barriers, in ωB97M-V, 8 differences between them of over 0.2 eV (0.68 on average) were 29% off, and 100% had the right sign. So ωB97M-V missed our pass mark (tenfold, with differences under 50% off and 85% right in sign). No transition metal's rate was checked, nor the slowing at low pressure. These rates aren't in the simulation.", "Ti(N(CH3)2)3Cp": {"fastest_at_400_°C": "Ti(N(CH3)2)3Cp → Ti(CH3NCH2)(N(CH3)2)Cp + HN(CH3)2", "log10 of the calculated channels' forward rate per second at 200, 300 and 400 °C": {"ωB97M-V": [-1.6, 0.9, 2.6], "PBE0-D3(BJ)": [-0.1, 2.1, 3.7], "r²SCAN-D4": [-0.2, 2.0, 3.6], "ωB97M(2)": [-1.1, 1.2, 2.9], "CCSD(T)": [-1.4, 1.0, 2.8]}}, "Al(C2H5)3": {"fastest_at_400_°C": "Al(C2H5)3 → AlH(C2H5)2 + C2H4", "log10 of the calculated channels' forward rate per second at 200, 300 and 400 °C": {"ωB97M-V": [-1.5, 1.0, 2.8], "PBE0-D3(BJ)": [-0.8, 1.6, 3.3], "r²SCAN-D4": [0.5, 2.6, 4.2], "ωB97M(2)": [-2.0, 0.6, 2.4], "CCSD(T)": [-1.8, 0.8, 2.6]}}}}, "simulated_growth": {"about": "Simulated every 25 °C. Growth is the metal's atoms a nm² in the last cycle, and counts from 0.15. It's unlimited, as in chemical vapour deposition, if it's over 30 or if a dose of the precursor by itself still deposits over a quarter as much after 200 to 1,900 s of it, on the shared steps, which lack any traps or routes that this cycle's add. That deposit may then still be changing, by tenfold or more. What one reactant deposits otherwise is named at about that share, and etching is a net loss of the metal. Such rates assume an endless supply of gas. Self-limited growth needn't be saturated, since the cycle may clear the residues that stop a reactant by itself. A window is where growth is self-limited, the metal's share of the deposit is within 9 at.% of the film's, the precursor doesn't go on depositing with its residues, and no foreign solid is named. One is named only if it's favoured at the end of every dose (in unlimited growth, of the precursor's), among the elements and the incomplete set of compounds, nearly all binary, that were calculated. The face also has to hold over one atom a nm² of each of its foreign elements, even if only in whole ligands, so a solid may be favoured within a window too. Of several, the one that gains most for each of its atoms is named, though another may be more stable. All four functionals put every checked deposition from a halide, a carbonyl or RuO4 too far uphill, by about half of its enthalpy's mean size, so a lack of growth, or etching, may be false even where they agree.", "doubt": "The precursor's carbon has no sink in the model's main runs, so any that stays shuts the face, and limits the growth by assumption. A lack of deposition by the precursor alone, or a window's upper end, is therefore no sign that it's stable. In the other limit, if its carbon can also become graphite with no barrier, which may be too easy, the precursor alone still stops up to 650 °C in rev-vdW-DF2. Other residues, or fragments that don't reach bare C, can still shut the face, so that is no sign of stability either. Near or below the simulated amounts of C*, DFT's layers rebuild the face or react, so their saturation is unsure, and a real face may go on reacting.", "rev-vdW-DF2": {"outcomes": {"50 to 650 °C": "no growth of Al3Ti, with solid TiC favoured"}, "°C": [100, 150, 200, 250, 300, 350, 400], "Ti in a cycle": [0, 0, 0, 0, 0, 0, 0], "Al in a cycle": [0, 0, 0, 0, 0, 0, 0], "Ti from the precursor alone, with no sink for its carbon": [0, 0, 0, 0, 0, 0.0088, 0], "Ti from the precursor alone, if its residues can form solids, and its carbon graphite, with no barrier": [0, 0, 0, 0, 0, 0.021, 0.018], "still_changing_in_the_last_cycle": "125 °C", "C left in broken ligands by its first dose": [0.41, 3.6, 4.0, 3.5, 3.5, 4.0, 3.4], "at_400_°C_where_the_cycles_give_no_growth": {"left_on_each_nm2": {"CCC*": 5.0, "Al(C2H5)*": 2.3, "N*": 0.94, "Al*": 0.33}}}, "r²SCAN+rVV10": {"outcomes": {"50 to 650 °C": "no growth of Al3Ti, with solid TiC favoured"}, "°C": [100, 150, 200, 250, 300, 350, 400], "Ti in a cycle": [0, 0, 0, 0, 0, 0, 0], "Al in a cycle": [0, 0, 0, 0, 0, 0, 0], "Ti from the precursor alone, with no sink for its carbon": [0, 0, 0, 0, 0, 0, 0.017], "Ti from the precursor alone, if its residues can form solids, and its carbon graphite, with no barrier": [0, 0, 0, 0, 0, 0, 0.029], "still_changing_in_the_last_cycle": "50 °C", "C left in broken ligands by its first dose": [0.032, 1.7, 4.5, 5.0, 5.1, 5.3, 5.9], "at_400_°C_where_the_cycles_give_no_growth": {"left_on_each_nm2": {"CCC*": 4.5, "Al(C2H5)*": 2.7, "N*": 2.4, "Al*": 0.051}, "most_limiting_step": "C2H5* → C2H4* + H*, in the dose and purge of Al(C2H5)3. Its barrier on the bare face is 1.33 eV. Made ten times faster both ways, it raises the growth a few cycles later from 3.6e-09 to 7.1e-09, the most of 30 tried that pile up no residue. Over the last 20 of 200 more cycles the mean growth is 8.4e-10 with that haste, and 2.6e-10 without."}}, "optB88-vdW": {"outcomes": {"50 to 650 °C": "no growth of Al3Ti, with solid TiC favoured"}, "°C": [100, 150, 200, 250, 300, 350, 400], "Ti in a cycle": [0, 0, 0, 0, 0, 0, 0], "Al in a cycle": [0, 0, 0, 0, 0, 0, 0], "Ti from the precursor alone, with no sink for its carbon": [0, 0, 0, 0, 0, 0.014, 0], "Ti from the precursor alone, if its residues can form solids, and its carbon graphite, with no barrier": [0, 0, 0, 0, 0, 0.03, 0.028], "C left in broken ligands by its first dose": [0.061, 2.7, 5.2, 5.1, 5.3, 7.0, 7.2], "at_400_°C_where_the_cycles_give_no_growth": {"left_on_each_nm2": {"CCC*": 4.6, "Al(C2H5)*": 2.8, "N*": 2.0, "Al*": 0.28}}}, "RPBE": {"outcomes": {"50 to 175 °C": "no growth of Al3Ti, with solid TiC favoured", "200 °C": "no growth of Al3Ti", "225 °C": "no growth of Al3Ti, with solid TiC favoured", "250 to 650 °C": "no growth of Al3Ti, with solid C favoured"}, "°C": [100, 150, 200, 250, 300, 350, 400], "Ti in a cycle": [0, 0, 0, 0, 0, 0, 0], "Al in a cycle": [0, 0, 0, 0, 0, 0.07, 0], "Ti from the precursor alone, with no sink for its carbon": [0, 0, 0, 0, 0, 0, 0], "Ti from the precursor alone, if its residues can form solids, and its carbon graphite, with no barrier": [0, 0, 0, 0, 0, 0, 0], "still_changing_in_the_last_cycle": "325 to 375 °C", "C left in broken ligands by its first dose": [0, 0, 0, 0, 0, 0, 0], "at_400_°C_where_the_cycles_give_no_growth": {"left_on_each_nm2": {"Al*": 9.4, "CCC*": 5.3, "Al(C2H5)*": 1.1}}}, "rev-vdW-DF2, if every adsorbate crowds every other": {"50 to 150 °C": "no growth of Al3Ti, with solid TiC favoured", "175 to 350 °C": "no growth of Al3Ti, with solid AlN favoured", "375 to 650 °C": "no growth of Al3Ti, with solid C favoured"}}, "one_simulated_cycle": {"about": "Cycle 100 of rev-vdW-DF2's simulation at 400 °C, on each nm². Only the largest amounts are given.", "doses": [{"dose": "Ti(N(CH3)2)3Cp", "gases_given_off_less_taken_up": {}, "left_after_its_purge": {"CCC*": 5.0, "Al(C2H5)*": 2.3, "N*": 0.94, "Al*": 0.33}, "change_in_solids": {}}, {"dose": "Al(C2H5)3", "gases_given_off_less_taken_up": {}, "left_after_its_purge": {"CCC*": 5.0, "Al(C2H5)*": 2.3, "N*": 0.94, "Al*": 0.33}, "change_in_solids": {}}]}, "simulated_window_up_to_400_°C": {"rev-vdW-DF2": "none", "r²SCAN+rVV10": "none", "optB88-vdW": "none", "RPBE": "none", "agreement": "No functional has one.", "rev-vdW-DF2, if every adsorbate crowds every other": "none"}}